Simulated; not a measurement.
{"formula": "Sr3Fe2O5Br2", "space_group": "I4/mmm", "property": "electronic permittivity and Born charges", "method": {"name": "HSE06 perturbation theory, with the ions held, on the structure from r²SCAN+U+rVV10 (U = 2.5 eV on Fe), in its magnetic order and averaged over that order's domains", "program": "dft", "known_error": "In our tests of HSE06 on 15 magnetic insulators, beside four in which it gave no value or didn't finish, the electronic permittivity was typically 6% from the measured one, and no crystal's mean error was much over 10%, except in two compounds of Eu, whose values were 20 and 51% too high, but no tested crystal was made of layers or chains."}, "notes": ["The indices and the reflectance, at normal incidence, hold well below the gap and above the vibrations, and the polarisability is by Clausius and Mossotti's relation. A single permittivity is a mean over directions, and the single index and the reflectance follow from the mean electronic permittivity. The principal indices are listed lowest first, and the birefringence is their spread.", "Tensors have x along a and y in the plane of a and b, and a Born tensor is that of the atom at its site's listed position, with a row for each direction of the field. An element's sites are numbered in the structure's order.", "The structure's stability wasn't tested in HSE06.", "The remaining notes are on the crystal's structure and ground state.", "In our tests on oxides, the gap in r²SCAN with a U missed measured ones by 0.5 eV on average, and was about as often too wide as too narrow.", "r²SCAN+U+rVV10 can choose the wrong magnetic order, or give one to a crystal that really has none."], "values": {"electronic_permittivity": 4.23, "refractive_index": 2.06, "principal_refractive_indices": [2.008, 2.079, 2.079], "birefringence": 0.071, "reflectance_below_the_gap": 0.119, "electronic_polarisability_Å3_per_formula_unit": 24.5, "electronic_permittivity_tensor": [[4.32, 0, 0], [0, 4.32, 0], [0, 0, 4.03]], "born_charges_e": [{"site": "Sr1", "mean": 2.41, "tensor": [[2.54, 0, 0], [0, 2.54, 0], [0, 0, 2.14]]}, {"site": "Sr2", "mean": 2.47, "tensor": [[2.44, 0, 0], [0, 2.44, 0], [0, 0, 2.52]]}, {"site": "Fe", "mean": 3.78, "tensor": [[4.25, 0, 0], [0, 4.25, 0], [0, 0, 2.83]]}, {"site": "O1", "mean": -2.1, "tensor": [[-1.66, 0, 0], [0, -1.66, 0], [0, 0, -2.99]]}, {"site": "O2", "mean": -2.57, "tensor": [[-3.84, 0, 0], [0, -2.1, 0], [0, 0, -1.76]]}, {"site": "Br", "mean": -1.27, "tensor": [[-1.19, 0, 0], [0, -1.19, 0], [0, 0, -1.41]]}]}, "structure": {"cell": {"a": 3.956, "c": 25.349}, "sites": [["Sr", "2a", 0, 0, 0], ["Sr", "4e", 0, 0, 0.1457], ["Fe", "4e", 0, 0, 0.4261], ["O", "2b", 0, 0, 0.5], ["O", "8g", 0, 0.5, 0.0836], ["Br", "4e", 0, 0, 0.3]], "relaxed_in": "r²SCAN+U+rVV10 (U = 2.5 eV on Fe)", "starting_structure": "a measured one from the Crystallography Open Database"}, "ground_state": {"method": "r²SCAN+U+rVV10", "program": "dft", "energy_above_hull_meV_per_atom": 0, "magnetic_order": "antiferromagnetic"}, "run_times": {"this_property": ["HSE06 single point (24 atoms, 24 k-points, spin-polarised): 84 s on 16 vCPUs (AMD EPYC).", "HSE06 DFPT permittivity and Born charges with their ground state (24 atoms, 24 k-points, further k-points of its own for the field's response, spin-polarised): 4.9 min on 32 vCPUs (AMD EPYC).", "Together these used 3.0 vCPU-hours."]}}